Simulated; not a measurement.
{"formula": "LiAgF2", "space_group": "C2/m", "property": "spin–orbit splittings at the band edges", "method": {"name": "r²SCAN with spin–orbit coupling", "program": "dft", "known_error": "In our tests on 11 semiconductors with no atom heavier than tellurium, r²SCAN's split-off energies were typically 5% under the measured ones (in Carrier and Wei, arXiv:cond-mat/0403409), while its gaps are usually too narrow, and its spin splittings have had only one test against measurement (Sakano et al., arXiv:1205.3005)."}, "notes": ["The bands, and so the gap, were made self-consistent with spin–orbit coupling, with no atom moved.", "The crystal has an inversion, which with time reversal keeps every level twofold, so no band's spins are split.", "Coordinates of k are in the reciprocal axes of the conventional cell.", "The remaining notes are on the crystal's structure and ground state.", "r²SCAN puts Cu's and Ag's filled d levels too high, so such a compound's gap is typically 1 to 2 eV too narrow, and can close."], "values": {"r²SCAN_gap_without_the_coupling_eV": 2.2, "r²SCAN_gap_with_the_coupling_eV": 2.18, "valence_top_at": "zone-boundary point k = (0.5, 0.5, 0.5)", "conduction_bottom_at": "Γ", "valence_spin_splitting_meV": 0, "valence_spin_splitting_coefficient_α_eV_Å": 0, "conduction_spin_splitting_meV": 0, "conduction_spin_splitting_coefficient_α_eV_Å": 0}, "structure": {"cell": {"a": 5.1, "b": 2.966, "c": 5.986, "beta": 88.4}, "sites": [["Li", "2a", 0, 0, 0], ["Ag", "2d", 0, 0.5, 0.5], ["F", "4i", 0.3283, 0, 0.1804]], "relaxed_in": "r²SCAN", "starting_structure": "a calculated one from the Alexandria database"}, "ground_state": {"method": "r²SCAN", "program": "dft", "energy_above_hull_meV_per_atom": 22, "magnetic_order": "none"}, "notes_on_the_results": {"notes": ["Without the coupling, neither edge is a threefold level that lies clear of the other bands, so no split-off energy is given."]}, "run_times": {"this_property": ["r²SCAN+SOC single point with band energies (4 atoms, 192 k-points, with a search for the band edges over many further k-points): 5 s on 4 vCPUs (AMD EPYC)."]}}